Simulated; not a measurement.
{"formula": "CsBiSnBr6", "space_group": "P312", "property": "refractive index and optical absorption", "method": {"name": "r²SCAN with spin–orbit coupling, by independent particles, with the shift that would give HSE06's gap without the coupling, and without excitons, local fields or phonons", "program": "dft", "known_error": "In our tests it missed 15 measured gaps of compounds of Tl, Pb or Bi by 0.4 eV on average, mostly too low, and eight refractive indices were 4% too high."}, "notes": ["Each transition is smeared by 0.1 eV, which limits how well an onset is placed.", "The remaining notes are on the crystal's structure and ground state.", "Without spin–orbit coupling, the gap in r²SCAN+rVV10 of a compound of Pb, Bi or Po can be far wider than the real one, as it is in PbTe and Bi₂Te₃.", "With spin–orbit coupling a gap in r²SCAN+rVV10 is usually too narrow, so it needn't be nearer the real one than the gap without."], "caution": "Some of these results are doubtful; see the notes after them.", "structure": {"cell": {"a": 7.597, "c": 7.475}, "sites": [["Cs", "1a", 0, 0, 0], ["Bi", "1d", "1/3", "2/3", 0.5], ["Sn", "1f", "2/3", "1/3", 0.5], ["Br", "6l", 0.0106, 0.3907, 0.2685]], "relaxed_in": "r²SCAN+rVV10", "starting_structure": "a calculated one from the Alexandria database"}, "values": {"refractive_index_at_long_wavelengths": 2.05, "electronic_permittivity": 4.19, "refractive_index_at_589_nm": 2.19, "refractive_index_at_589_nm_by_polarisation": {"across c": 2.2, "along c": 2.17}, "birefringence_at_long_wavelengths": 0.011, "birefringence_at_589_nm": 0.027, "abbe_number": null, "onset_of_direct_absorption_at_1_per_μm_eV": 2.55, "onset_above_band_gap_eV": 0.21, "onset_of_direct_absorption_at_10_per_μm_eV": 3.29, "direct_absorption_at_589_nm_per_μm": 0, "efficiency_of_an_ideal_solar_cell_0.5_μm_thick_by_direct_absorption_percent": 7.9}, "ground_state": {"method": "r²SCAN+rVV10", "program": "dft", "energy_above_hull_meV_per_atom": 58, "magnetic_order": "none"}, "notes_on_the_results": {"notes": ["Every transition is moved up by 0.44 eV, which without the coupling would make the least direct gap 3.34 eV, as in HSE06. The coupling narrows r²SCAN's least direct gap by 0.97 eV, to 1.92 eV, which the shift makes 2.37 eV. It narrows r²SCAN's band gap by 0.86 eV, and the same change turns the 3.20 eV in HSE06 into 2.34 eV.", "Some polarisation reaches 1 per μm at 2.53 eV, but from 2.85 to 3.15 eV none does, and only at 3.19 eV do they all. By axis, it is first reached at 2.53 eV across c and 3.19 eV along c. In between, the strongest absorption falls back to 0.04 per μm, at 3.03 eV.", "Up to 9 eV, the mean ε₂, smoothed by 0.1 eV, has 5 peaks, of which the lowest in energy and the most prominent are 0.23 at 2.7 eV, 3.7 at 3.5 eV, 5.3 at 4.6 eV and 5.8 at 6.0 eV.", "The mean index rises by 0.1577 from 656 to 486 nm, for an Abbe number of 7.5, which doesn't count, since the crystal absorbs at or near those wavelengths.", "Sunlight (AM1.5G) offers 8.3 mA/cm² above the band gap of 2.34 eV, of which a film 500 nm thick on a mirror, with no reflection at its front, absorbs 4.2. With only the radiative loss of a perfect absorber with that gap, a film's efficiency would be 7.9%.", "Without the coupling, by the same functional and shift, absorption would reach 1 per μm at 3.39 eV, which is 0.19 eV above its band gap of 3.20 eV; the spread between polarisations would be 0.14 eV; the index at 589 nm would be 2.11; the Abbe number would be 13.3; a film's efficiency would be 1.7%.", "A weaker band lies below the main absorption, and the onset at 1 per μm may be either's."]}, "run_times": {"this_property": ["r²SCAN single point, 2 runs (9 atoms): 8 s (3×3×3 k-mesh) and 21 s (5×5×5 k-mesh) on 4 vCPUs (Intel Xeon).", "r²SCAN single point with band energies, 3 runs (9 atoms, 3×3×3 k-mesh): from 13 s (bands at 12 k-points) to 30 s (bands at 32 k-points) on 4 vCPUs (Intel Xeon), summing to 73 s.", "HSE06 single point with band energies (9 atoms, 3×3×3 k-mesh, bands at 6 k-points): 51 s on 16 vCPUs (Intel Xeon).", "r²SCAN+SOC single point with band energies (9 atoms, 3×3×3 k-mesh, with a search for the band edges over many further k-points): 10 s on 16 vCPUs (Intel Xeon).", "r²SCAN+SOC single point with independent-particle optics (9 atoms, 4×4×4 k-mesh, 16×16×16 k-mesh for the optics, 206 bands): 20 min on 16 vCPUs (Intel Xeon).", "r²SCAN single point with independent-particle optics (9 atoms, 4×4×4 k-mesh, 16×16×16 k-mesh for the optics, 103 bands): 4.5 min on 16 vCPUs (Intel Xeon).", "r²SCAN single point with independent-particle optics (9 atoms, 4×4×4 k-mesh, 103 bands, k·p interpolation between the k-points): 24 s on 4 vCPUs (AMD EPYC).", "Together these used 7.0 vCPU-hours."]}}